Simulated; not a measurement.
{"formula": "LiFeP2O7", "space_group": "P2_1", "property": "piezoelectric response", "method": {"name": "r²SCAN+U (U = 2.5 eV on Fe), from the Berry phases and stresses of strained cells, the Born charges and the vibrations at Γ, at 0 K, with those charges from Berry phases, and with the electronic permittivity in HSE06, in its magnetic order", "program": "dft", "known_error": "In our tests of r²SCAN on three crystals like wurtzite, d₃₃ was 2 to 20% from the measured one, and a soft crystal's coefficients, or those whose electrons' and atoms' parts largely cancel, can be much further off; none of those tests was on a magnet."}, "notes": ["Perturbation theory here doesn't take r²SCAN with spin, so the electronic permittivity, on which k² and g rest in part, is HSE06's. In our tests HSE06's electronic permittivity was 5% below the measured one in MnO, and 7 to 25% below PBEsol+U's in four oxides.", "The coefficients are the independent ones of one domain, in Voigt's notation, with x along a and y in the plane of a and b. e is for a held strain, and d for a free crystal. Both change sign in the inverted crystal.", "The remaining notes are on the crystal's structure and ground state.", "In our tests on oxides, the gap in r²SCAN with a U missed measured ones by 0.5 eV on average, and was about as often too wide as too narrow.", "r²SCAN+U can choose the wrong magnetic order, or give one to a crystal that really has none."], "caution": "Some of these results are doubtful; see the notes after them.", "values": {"largest_longitudinal_e_C_per_m2": 0.31, "largest_longitudinal_d_pC_per_N": 2.9, "largest_shear_d_pC_per_N": 4.7, "size_of_hydrostatic_d_pC_per_N": 3.8, "largest_longitudinal_g_mV_m_per_N": 43.3, "largest_thickness_coupling_k2_percent": 1.3, "largest_shear_thickness_coupling_k2_percent": 1.6, "largest_clamped_film_e31f_C_per_m2": 0.29, "largest_harvesting_figure_GPa": 1.3, "e_C_per_m2": {"e14": 0.14, "e16": 0.17, "e21": 0.34, "e22": 0.15, "e23": 0.23, "e25": -0.01, "e34": 0.21, "e36": -0.07}, "d_pC_per_N": {"d14": 3.0, "d16": 3.2, "d21": 2.2, "d22": 0.4, "d23": 1.1, "d25": 2.1, "d34": 3.7, "d36": -0.6}, "elastic_constants_GPa": {"C11": 147, "C12": 39.4, "C13": 47.1, "C22": 123, "C23": 49.1, "C33": 130, "C44": 55.9, "C55": 41.4, "C66": 60.1, "C15": -27.1, "C25": -22.5, "C35": -22.4, "C46": -9.2}}, "structure": {"cell": {"a": 4.838, "b": 8.106, "c": 6.977, "beta": 109.28}, "sites": [["Li", "2a", 0.1768, 0, 0.1671], ["Fe", "2a", 0.2186, 0.3613, 0.2342], ["P", "2a", 0.2075, 0.0768, 0.5824], ["P", "2a", 0.4019, 0.6809, 0.0235], ["O", "2a", 0.0619, 0.5375, 0.3628], ["O", "2a", 0.134, 0.1648, 0.3792], ["O", "2a", 0.1902, 0.8253, 0.9807], ["O", "2a", 0.2458, 0.516, 0.0115], ["O", "2a", 0.3923, 0.9244, 0.5853], ["O", "2a", 0.3996, 0.2088, 0.7438], ["O", "2a", 0.3962, 0.1801, 0.1029]], "relaxed_in": "r²SCAN+U (U = 2.5 eV on Fe)", "starting_structure": "a measured one from the Crystallography Open Database"}, "ground_state": {"method": "r²SCAN+U", "program": "dft", "energy_above_hull_meV_per_atom": 0, "magnetic_order": "antiferromagnetic"}, "notes_on_the_results": {"notes": ["The longitudinal e is largest in size along (x, y, z) = (0.63, 0.63, 0.45), at +0.31 C/m². Of that, −0.08 comes from the electrons with the atoms held, and +0.39 from the atoms' shifts.", "A plate's most nearly longitudinal thickness vibration has a coupling k² of up to 1.3%, with the plate's normal along (x, y, z) = (0.56, 0.56, 0.61). Along it, the static permittivity with the cell held is 7.5, and the stiffness against stretching is 103 GPa. A shear thickness vibration's k² is up to 1.6%, with the normal along (x, y, z) = (0.52, 0.00, 0.85). Its motion is along (x, y, z) = (0.00, 1.00, 0.00), with an e of 0.23 C/m² in size and a stiffness at zero field of 48.8 GPa. The static permittivity along that normal is 7.5.", "In a film that its substrate holds in the plane, the transverse coefficient e₃₁,f, which is the charge on its faces for a stretch in the plane, is up to 0.29 C/m² in size, with the film's normal along b. With that normal, e₃₁,f is +0.29 C/m² for a stretch along (x, y, z) = (0.99, 0.00, 0.16), against +0.16 for one across that. Of the +0.29, +0.03 comes from the electrons with the atoms held, and +0.26 from the atoms' shifts, to which the vibration at 314 cm⁻¹ (42% O, 35% Li and 20% Fe, by kinetic energy) gives +0.18. The harvesting figure e₃₁,f²/ε is up to 1.3 GPa, with the normal along b, where the film's relative permittivity is 7.4.", "In size, the largest longitudinal d is 2.9 pC/N, along (x, y, z) = (0.60, 0.60, 0.53). The largest voltage coefficient g of a plate with electrodes on its faces, which is d over the free crystal's permittivity, both along its normal, is 43.3 mV m/N, along (x, y, z) = (0.59, 0.59, 0.54). The largest shear coefficient of any cut is 4.7 pC/N in size, with the field along (x, y, z) = (0.64, 0.00, 0.77), and the shear in a plane that contains the field. The hydrostatic coefficient, which is the polarisation that an equal pressure on all sides gives, is 3.8 pC/N in size. For a field along the polar axis, in whichever sense gives the larger result, the least of the three principal strain coefficients is 0.4 pC/N. That is no further from zero than its error of 0.8 pC/N, so its sign isn't settled.", "For comparison, the crystal was relaxed again and calculated wholly in PBEsol, with a U of 3.5 eV on Fe. Its volume there is 0.9% larger. Its gap on the k-mesh is then 2.37 eV. That gives a largest longitudinal e of 0.34 C/m² and d of 3.5 pC/N. That relaxation, and any run in PBEsol with phonons or Berry phases, count in this record's times, but not in its values."]}, "run_times": {"this_property": ["r²SCAN+U finite-difference Γ-point phonons with their ground state (22 atoms, 40 k-points, spin-polarised): 8.6 min on 16 vCPUs (AMD EPYC).", "r²SCAN+U single point with Berry-phase polarisation, 76 runs (22 atoms, 60 k-points, spin-polarised): 9 to 42 s each on 16 vCPUs, summing to 28 min.", "HSE06 single point (22 atoms, 12 k-points, spin-polarised): 67 s on 16 vCPUs (Intel Xeon).", "HSE06 DFPT permittivity and Born charges with their ground state (22 atoms, 12 k-points, further k-points of its own for the field's response, spin-polarised): 8.9 min on 16 vCPUs (Intel Xeon).", "PBEsol+U single point (22 atoms, 40 k-points, spin-polarised): 40 s on 4 vCPUs (AMD EPYC).", "PBEsol+U single point (22 atoms, 144 k-points, spin-polarised): 26 s on 16 vCPUs (AMD EPYC).", "PBEsol+U relaxation (22 atoms, 40 k-points, spin-polarised, 6 steps): 19 s on 16 vCPUs (AMD EPYC).", "PBEsol+U single point with band energies, 2 runs (22 atoms, 144 k-points, spin-polarised): 46 s (bands at 92 k-points) and 54 s (bands at 154 k-points) on 16 vCPUs (AMD EPYC).", "PBEsol+U DFPT Γ-point phonons, permittivity and Born charges with their ground state (22 atoms, 60 k-points, further k-points of its own for the field's response, spin-polarised): 5.7 min on 16 vCPUs (Intel Xeon).", "PBEsol+U single point with Berry-phase polarisation, 9 runs (22 atoms, 60 k-points, spin-polarised): 13 to 20 s each on 16 vCPUs (Intel Xeon), summing to 2.3 min.", "Together these used 15 vCPU-hours."]}}